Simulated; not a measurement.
{"formula": "CePO4", "space_group": "P2_1/c", "property": "relaxed structure and ground state", "method": {"name": "HSEsol", "program": "dft", "in_general": "The crystal is relaxed with density functional theory in a plane-wave PAW code, using HSEsol, a hybrid of PBEsol with a quarter of exact exchange at short range, with spin. DFT starts from a learned potential's guess (PET-MAD or PET-OMat) where that lies near the starting structure, and from the starting structure too where the guess goes far. A few collinear magnetic orders are tried wherever a moment survives, and the relaxation keeps the starting symmetry unless such an order lowers it. All this is at 0 K, for perfectly ordered crystals, without zero-point energy, spin–orbit coupling, a Hubbard U or long-range dispersion forces. Here r²SCAN relaxes each crystal first and searches its magnetic orders. HSEsol then relaxes it again on a coarser k-mesh, and its energy is corrected to the usual mesh by the change that r²SCAN shows between the two. In HSE06, where we tested it, that leaves an error of about 2 meV per atom in an insulator, and up to 20 in a metal. Where both functionals give a crystal no moments and a gap of over 0.15 eV, and r²SCAN shows that the coarser mesh displaces its structure, that is corrected in the same way.", "caveats": ["Elemental Ce has several states of the f electrons in HSEsol, and we haven't checked that the lowest is found. So a formation energy is less sure than usual.", "HSEsol keeps HSE06's screening length, which HSE06's authors chose partly by its agreement with 13 solids' measured band gaps, and this crystal may have been among them."]}, "notes": ["Ce's 4f electrons are in the valence. Functionals often place such levels poorly, and we haven't tested HSEsol on them.", "Elemental Ce has several states of the f electrons in HSEsol, and we haven't checked that the lowest is found. So a formation energy is less sure than usual."], "values": {"volume_Å3_per_atom": 12.26, "density_g_per_cm3": 5.31, "formation_energy_eV_per_atom": -3.269, "band_gap_eV": 4.47, "least_direct_gap_eV": 4.47, "magnetic_order": "ferromagnetic", "net_spin_moment_μB_per_formula_unit": 1.0, "largest_atomic_spin_moment_μB": 0.95}, "structure": {"cell": {"a": 6.41, "b": 6.985, "c": 8.135, "beta": 126.13}, "sites": [["Ce", "4e", 0.1843, 0.1586, 0.2844], ["P", "4e", 0.3065, 0.6629, 0.1948], ["O", "4e", 0.1141, 0.6691, 0.6171], ["O", "4e", 0.1913, 0.5056, 0.2496], ["O", "4e", 0.3327, 0.6054, 0.0259], ["O", "4e", 0.4182, 0.2144, 0.128]], "relaxed_in": "HSEsol", "starting_structure": "a measured one from the Crystallography Open Database", "before_relaxation": {"space_group": "P2_1/c", "cell": {"a": 6.465, "b": 7.016, "c": 8.215, "beta": 126.52}, "sites": [["Ce", "4e", 0.1817, 0.1591, 0.2818], ["P", "4e", 0.3077, 0.6635, 0.1953], ["O", "4e", 0.1171, 0.668, 0.6189], ["O", "4e", 0.195, 0.5055, 0.2492], ["O", "4e", 0.3297, 0.6054, 0.0255], ["O", "4e", 0.416, 0.2164, 0.1268]]}}, "measured": ["Measured at an unlisted temperature: a = 6.465 Å, b = 7.016 Å, c = 8.215 Å and β = 126.52° (Ni et al., American Mineralogist 80, 21, 1995; COD 9001648). The relaxed volume is 1.8% smaller. In the measured cell, the relaxed fractional coordinates put every atom within 0.03 Å of its measured place."], "notes_on_the_results": {"notes": ["Relaxed CePO₄: space group P2_1/c, 24 atoms in the primitive cell, 12.26 Å³ per atom, 5.31 g/cm³", "Neighbours: Ce has 9 O at 2.43 to 2.75 Å [1 more O at 3.20 Å]. P has 4 O (1 at 1.52, 2 at 1.53 and 1 at 1.54 Å). O1 has 1 P at 1.54 Å and 3 Ce (1 at 2.56, 1 at 2.64 and 1 at 2.75 Å). O2 has 1 P at 1.53 Å and 2 Ce at 2.44 and 2.50 Å. O3 has 1 P at 1.53 Å and 2 Ce at 2.44 and 2.54 Å. O4 has 1 P at 1.52 Å and 2 Ce at 2.43 and 2.50 Å.", "Formation energy: −3.269 eV per atom, from fcc Ce (space group Fm-3m, ferromagnetic in the lowest state that our search found in HSEsol), black P (space group Cmce; measured enthalpies usually start from red P or else from white P, which lies higher) and O₂ molecules.", "Magnetism: undecided, since HSEsol can't rank its best parallel and opposed orders. The results here are for the one that is ferromagnetic, with a net moment of 1.00 μB per formula unit (μ₀M = 0.158 T). The moments within atomic spheres, whose radii are about 0.4 of each atom's shortest bond and so grow with it, are Ce 0.95 μB. r²SCAN searched the magnetic orders from 14 collinear starts, and its best with opposed spins was then relaxed in HSEsol too. In HSEsol that lies within 0.1 meV per Ce of parallel spins, which is too little to rank them. r²SCAN favours opposed spins, so an order that wasn't run in HSEsol may lie lower than either. So that difference isn't given as the energy between orders. In r²SCAN itself, the best order with opposed spins lies 1.2 meV per Ce below parallel spins.", "r²SCAN had relaxed the crystal to 12.59 Å³ per atom.", "Band gap (HSEsol): 4.47 eV, direct, at the zone-boundary point k = (0.5, 0, 0). Both edges belong to the majority spin. The valence bands are as high at a point near k = (0.42, 0.25, −0.75), to within 0.01 eV. On this structure r²SCAN's gap is 0.94 eV, and direct. Here k is in the reciprocal axes of the conventional cell."]}, "run_times": {"this_calculation": ["The learned potential PET-MAD, first guess at the structure, which DFT may not use (24 atoms): 14 s on 4 vCPUs (AMD EPYC).", "r²SCAN single point, 23 runs (spin-polarised): from 18 s (24 atoms, 40 k-points, light settings) to 17 min (24 atoms, 126 k-points) on 16 vCPUs, summing to 62 min.", "r²SCAN single point, 2 runs (24 atoms): 53 s (40 k-points, light settings) and 4.2 min (24 k-points, spin-polarised) on 4 vCPUs (Intel Xeon).", "r²SCAN relaxation, with its SCF unconverged (24 atoms, 60 k-points, spin-polarised): 1.7 min on 16 vCPUs (AMD EPYC).", "r²SCAN relaxation (24 atoms, 60 k-points, spin-polarised, 7 steps): 6.3 min on 16 vCPUs (AMD EPYC).", "r²SCAN single point, with its SCF unconverged (24 atoms, 126 k-points, spin-polarised): 13 min on 16 vCPUs (Intel Xeon).", "HSEsol single point, 2 runs (24 atoms, 24 k-points, spin-polarised): 7.0 to 25 min each on 16 vCPUs (AMD EPYC).", "HSEsol single point, 2 runs (48 atoms, 12 k-points, spin-polarised): 29 to 34 min each on 32 vCPUs (Intel Xeon).", "PBEsol+U single point, 4 runs (spin-polarised): from 22 s (24 atoms, 8 k-points) to 3.9 min (48 atoms, 4 k-points) on 4 vCPUs (AMD EPYC), summing to 7.0 min.", "PBEsol+U search for the lowest filling of the orbitals, 2 runs (spin-polarised, light settings): 99 s (24 atoms, 8 k-points) and 8.4 min (48 atoms, 4 k-points) on 4 vCPUs (AMD EPYC).", "HSEsol relaxation (24 atoms, 24 k-points, spin-polarised, 7 steps): 53 min on 16 vCPUs (AMD EPYC).", "HSEsol relaxation (48 atoms, 12 k-points, spin-polarised, 7 steps): 1.9 h on 32 vCPUs (Intel Xeon).", "r²SCAN single point with band energies, 2 runs (24 atoms, 144 k-points, spin-polarised): 2.0 min (bands at 42 k-points) and 2.3 min (bands at 162 k-points) on 16 vCPUs (AMD EPYC).", "HSEsol single point with band energies (24 atoms, 24 k-points, bands at 2 k-points, spin-polarised): 12 min on 16 vCPUs (Intel Xeon).", "Together these used 144 vCPU-hours."]}}